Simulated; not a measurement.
{"material": "ScSn₂ on 3C-SiC(110)", "family": "contacts to silicon carbide", "design": {"semiconductor": "3C-SiC", "face": "(110)", "contact": "ScSn2"}, "name": "ScSn₂ on 3C-SiC(110)", "semiconductor": "3C-SiC", "semiconductor_face": "(110)", "contact": "ScSn2", "contact_structure": "relaxed from COD 2003934", "contact_space_group": "I4_1/amd", "spin": "none, so any magnetic order is left out", "terminating_element": null, "segregated_element": null, "method": "Periodic cells of alternating semiconductor and contact, each with two interfaces and its own orientation of the contact, which takes the strain. The learned potential PET-MAD chose each cell's endings and arrangement. Our DFT code then relaxed all but the semiconductor's middle in r²SCAN (PAW, 480 eV). A barrier joins r²SCAN's Fermi level to the bulk's HSE06 band edges through the electrostatic potential in that middle, with spin–orbit coupling in the valence edge. It and the interface energy are means of the cell's two interfaces. The interface energy is against the bulk semiconductor and the strained contact, whose strain energy is the learned potential's, at the chemical potentials given, which are in the middle of any range that is left free, and against the pure element for any added atoms. That with no reservoir has each cell at the potentials that favour it least, of those that the two crystals allow. A relaxation has settled once its forces are under 0.12 eV/Å and the next step promises under 0.03 eV, or once they are under 0.35 eV/Å and two steps have gained under 0.03 eV.", "check_against_measurements": {"summary": "This method failed its comparison with measurements on such contacts. Against 8 published barriers of cleanly laid or reacted contacts on bare 6H-SiC, it was 0.39 eV off (root mean square), and 0.18 eV too high on average. Seven more, on oxygen-covered 3C-SiC, were 0.71 eV too low. Over all 15, the difference between two contacts was 0.51 eV off, which is worse than the 0.41 eV of predicting none, and had the right sign in only 12 of 23 pairs that differ by 0.2 eV or more. Most compounds, and interface energies, are unchecked. The calculated gaps are 0.11 to 0.14 eV under the measured ones in Hara's thesis (Kyoto University). So these values are this method's, and aren't known to be a real contact's.", "properties": {}}, "notes": ["with one cell, the barrier is that of the arrangement found, and another search could give a different one", "every interface is clean and at 0 K; the search lets the outer 3 to 4 Å of each crystal mix, which for a reactive metal can take up most or all of the contact, as that may be only 11 Å thick", "the search is short and can miss the lowest arrangement, and the barriers have no image lowering or band bending", "the k-mesh is shifted to leave out the zone's centre, so states at a band's very edge aren't sampled; a negative barrier means that the Fermi level lies in the band, and its size is rough", "VASP supplied the band edges' small steps from the k-mesh to the true extrema, and the spin–orbit shift"], "electron_barrier_eV": 0.64, "hole_barrier_eV": 1.58, "hse06_band_gap_eV": 2.22, "interface_energy_J_per_m2": 1.95, "interface_energy_with_no_reservoir_J_per_m2": 2.34, "values_are": "means over the cells", "cells_without_a_result": 0, "barrier_standard_error_eV": 0.27, "barrier_standard_error_is": "from the 0.27 eV by which such a contact's cells usually scatter", "chemical_potentials_against_the_elements_eV": {"Si": -0.36, "C": -0.36, "Sc": -0.85, "Sn": -0.43}, "cells": [{"contact_face": "(001)", "contact_strains_percent": [2.7, -3.2], "area_angstrom2": 53.6, "formula": "C48Sc24Si48Sn42", "electron_barrier_eV": 0.64, "hole_barrier_eV": 1.58, "interface_energy_J_per_m2": 1.95, "k_mesh": [6, 4, 1], "largest_force_eV_per_angstrom": 0.099, "relaxation_settled": true, "thickest_mixed_layer_angstrom": 0.0, "contact_atoms": 66, "contact_atoms_over_3.6_angstrom_from_the_semiconductors": 54, "structure_from_the_learned_potential": {"lattice_angstrom": [[-6.157, 0.0, 0.0], [-3.079, -8.707, 0.0], [1.547, -3.647, 47.487]], "species": ["Sc", "Sc", "Sn", "Sc", "Sn", "Sn", "Sn", "Sn", "Sc", "Sn", "Sc", "Sc", "C", "C", "C", "C", "Si", "Si", "Si", "Si", "Si", "Si", "C", "C", "C", "Si", "C", "Si", "Si", "C", "Si", "C", "Si", "C", "Si", "C", "Si", "C", "Si", "C", "Si", "C", "Si", "C", "Si", "C", "Si", "C", "Si", "C", "Si", "C", "Si", "C", "Si", "C", "Si", "C", "Si", "C", "Si", "C", "Si", "C", "Si", "C", "Si", "C", "Si", "C", "Si", "C", "Si", "C", "Si", "C", "Si", "C", "Si", "C", "Si", "C", "Si", "C", "Si", "C", "Si", "C", "Si", "C", "Si", "C", "Si", "C", "C", "Si", "C", "C", "Si", "Si", "Si", "Si", "Si", "Si", "C", "C", "C", "C", "Sc", "Sc", "Sn", "Sc", "Sn", "Sn", "Sn", "Sn", "Sn", "Sc", "Sc", "Sc", "Sn", "Sn", "Sn", "Sn", "Sn", "Sn", "Sc", "Sc", "Sc", "Sn", "Sn", "Sn", "Sn", "Sn", "Sn", "Sc", "Sc", "Sc", "Sn", "Sn", "Sn", "Sn", "Sn", "Sn", "Sc", "Sc", "Sc", "Sn", "Sn", "Sn", "Sn", "Sn", "Sn", "Sc", "Sc", "Sc", "Sn", "Sn", "Sn", "Sn", "Sn", "Sn"], "cartesian_positions_angstrom": [[-4.683, -7.334, -13.593], [-1.547, -4.373, -13.499], [-7.784, -7.337, -13.129], [-4.594, -1.508, -13.412], [-4.624, -4.4, -13.063], [-1.489, -1.467, -12.762], [-6.22, -5.898, -11.022], [-3.074, -3.054, -10.783], [-3.13, -5.958, -10.669], [-6.104, -0.084, -10.516], [-6.144, -3.092, -10.446], [-6.134, -8.702, -10.441], [-6.16, -1.217, -8.493], [-3.082, -5.482, -8.499], [-6.154, -5.353, -8.449], [-3.082, -1.033, -8.437], [-7.657, -6.442, -8.417], [-1.618, -2.142, -8.397], [-4.658, -6.444, -8.397], [-4.543, -2.143, -8.391], [-6.158, -0.02, -6.98], [-3.079, -4.39, -6.962], [-7.702, -7.63, -6.95], [-4.615, -7.632, -6.942], [-1.563, -3.278, -6.913], [-6.158, -4.318, -6.933], [-4.596, -3.278, -6.91], [-6.159, -8.696, -6.928], [-7.7, -6.53, -5.39], [-6.158, -1.089, -5.411], [-4.615, -6.529, -5.386], [-3.079, -1.079, -5.382], [-4.61, -2.172, -5.38], [-6.158, -5.441, -5.395], [-1.549, -2.172, -5.381], [-3.079, -5.447, -5.393], [-6.157, -4.354, -3.848], [-7.696, -7.619, -3.848], [-3.079, -4.354, -3.848], [-4.618, -7.619, -3.848], [-3.079, 0.0, -3.848], [-4.618, -3.265, -3.848], [0.0, 0.0, -3.848], [-1.539, -3.265, -3.848], [-4.618, -2.177, -2.309], [-6.157, -5.442, -2.309], [-1.539, -2.177, -2.309], [-3.079, -5.442, -2.309], [-4.618, -6.531, -2.309], [-3.079, -1.088, -2.309], [-7.696, -6.531, -2.309], [-6.157, -1.088, -2.309], [-3.079, 0.0, -0.77], [-4.618, -3.265, -0.77], [0.0, 0.0, -0.77], [-1.539, -3.265, -0.77], [-3.079, -4.354, -0.77], [-4.618, -7.619, -0.77], [-6.157, -4.354, -0.77], [-7.696, -7.619, -0.77], [-4.618, -6.531, 0.77], [-3.079, -1.088, 0.77], [-7.696, -6.531, 0.77], [-6.157, -1.088, 0.77], [-1.539, -2.177, 0.77], [-3.079, -5.442, 0.77], [-4.618, -2.177, 0.77], [-6.157, -5.442, 0.77], [-3.079, -4.354, 2.309], [-4.618, -7.619, 2.309], [-6.157, -4.354, 2.309], [-7.696, -7.619, 2.309], [0.0, 0.0, 2.309], [-1.539, -3.265, 2.309], [-3.079, 0.0, 2.309], [-4.618, -3.265, 2.309], [-1.539, -2.177, 3.848], [-3.079, -5.442, 3.848], [-4.618, -2.177, 3.848], [-6.157, -5.442, 3.848], [-7.696, -6.531, 3.848], [-6.157, -1.088, 3.848], [-4.618, -6.531, 3.848], [-3.079, -1.088, 3.848], [0.009, 0.005, 5.381], [-1.539, -3.264, 5.395], [-3.087, 0.004, 5.381], [-4.618, -3.27, 5.392], [-6.153, -4.353, 5.389], [-7.696, -7.611, 5.38], [-3.081, -4.352, 5.386], [-4.618, -7.62, 5.411], [-7.695, -6.52, 6.927], [-3.102, -1.101, 6.911], [-6.135, -1.1, 6.913], [-1.54, -2.14, 6.934], [-3.082, -5.456, 6.94], [-6.154, -5.454, 6.947], [-4.618, -2.212, 6.963], [-4.619, -6.551, 6.982], [-6.23, -8.676, 8.396], [-3.037, -4.27, 8.395], [-9.155, -8.672, 8.396], [-6.197, -4.27, 8.414], [-7.692, -7.564, 8.435], [-1.542, -3.181, 8.448], [-4.615, -3.311, 8.495], [-4.615, -7.747, 8.496], [-7.723, -6.518, 10.435], [-1.546, -0.909, 10.441], [-4.678, -6.618, 10.522], [-4.565, -3.787, 10.663], [-4.616, -0.877, 10.788], [-1.472, -3.715, 11.016], [-3.132, -7.997, 12.764], [-3.071, -2.227, 13.065], [-6.076, -5.157, 13.136], [-6.186, -8.036, 13.406], [-6.151, -2.197, 13.498], [-3.02, -5.158, 13.597], [-7.683, -6.598, 15.884], [-4.599, -3.69, 15.9], [-1.546, -0.784, 15.847], [-4.62, -6.602, 15.876], [-1.501, -3.689, 15.908], [-4.623, -0.783, 15.849], [-6.146, -5.152, 18.262], [-3.077, -2.223, 18.257], [-3.077, -8.053, 18.276], [-6.156, -8.045, 18.8], [-3.071, -5.141, 18.781], [-6.157, -2.241, 18.793], [-4.612, -6.592, 20.846], [-1.54, -3.69, 20.847], [-4.617, -0.788, 20.85], [-7.694, -6.591, 21.365], [-4.616, -3.69, 21.362], [-1.537, -0.789, 21.368], [-3.075, -2.235, 23.745], [-3.071, -8.04, 23.744], [-6.155, -5.138, 23.743], [-6.15, -8.039, 23.743], [-3.077, -5.136, 23.744], [-6.153, -2.235, 23.744], [-4.613, -0.789, 26.121], [-4.613, -6.595, 26.116], [-1.535, -3.69, 26.12], [-1.531, -0.789, 26.65], [-7.689, -6.594, 26.647], [-4.615, -3.691, 26.651], [-6.154, -8.052, 28.706], [-3.075, -5.148, 28.698], [-6.161, -2.244, 28.716], [-3.082, -2.254, 29.225], [-3.075, -8.035, 29.23], [-6.152, -5.155, 29.212], [-4.626, -0.801, 31.581], [-4.607, -6.603, 31.632], [-1.548, -3.71, 31.598], [-1.568, -0.802, 31.592], [-7.687, -6.602, 31.645], [-4.614, -3.713, 31.62]]}, "structure_relaxed_in_r2scan": {"lattice_angstrom": [[-6.157, 0.0, 0.0], [-3.079, -8.707, 0.0], [1.568, -3.635, 47.507]], "species": ["Sc", "Sc", "Sn", "Sc", "Sn", "Sn", "Sn", "Sn", "Sc", "Sn", "Sc", "Sc", "C", "C", "C", "C", "Si", "Si", "Si", "Si", "Si", "Si", "C", "C", "C", "Si", "C", "Si", "Si", "C", "Si", "C", "Si", "C", "Si", "C", "Si", "C", "Si", "C", "Si", "C", "Si", "C", "Si", "C", "Si", "C", "Si", "C", "Si", "C", "Si", "C", "Si", "C", "Si", "C", "Si", "C", "Si", "C", "Si", "C", "Si", "C", "Si", "C", "Si", "C", "Si", "C", "Si", "C", "Si", "C", "Si", "C", "Si", "C", "Si", "C", "Si", "C", "Si", "C", "Si", "C", "Si", "C", "Si", "C", "Si", "C", "C", "Si", "C", "C", "Si", "Si", "Si", "Si", "Si", "Si", "C", "C", "C", "C", "Sc", "Sc", "Sn", "Sc", "Sn", "Sn", "Sn", "Sn", "Sn", "Sc", "Sc", "Sc", "Sn", "Sn", "Sn", "Sn", "Sn", "Sn", "Sc", "Sc", "Sc", "Sn", "Sn", "Sn", "Sn", "Sn", "Sn", "Sc", "Sc", "Sc", "Sn", "Sn", "Sn", "Sn", "Sn", "Sn", "Sc", "Sc", "Sc", "Sn", "Sn", "Sn", "Sn", "Sn", "Sn", "Sc", "Sc", "Sc", "Sn", "Sn", "Sn", "Sn", "Sn", "Sn"], "cartesian_positions_angstrom": [[-4.716, -7.321, -13.643], [-1.551, -4.379, -13.514], [-7.822, -7.335, -13.154], [-4.628, -1.501, -13.451], [-4.621, -4.381, -12.995], [-1.525, -1.449, -12.727], [-6.216, -5.899, -11.098], [-3.059, -3.076, -10.76], [-3.149, -6.005, -10.648], [-6.061, -0.136, -10.557], [-6.144, -3.104, -10.38], [-6.072, -8.668, -10.406], [-6.141, -1.243, -8.519], [-3.089, -5.48, -8.503], [-6.162, -5.323, -8.432], [-3.066, -1.024, -8.426], [-7.651, -6.412, -8.421], [-1.611, -2.143, -8.384], [-4.681, -6.441, -8.433], [-4.521, -2.142, -8.379], [-6.153, -0.018, -6.993], [-3.078, -4.396, -6.958], [-7.696, -7.623, -6.96], [-4.612, -7.625, -6.949], [-1.564, -3.276, -6.899], [-6.156, -4.315, -6.915], [-4.588, -3.278, -6.9], [-6.152, -8.686, -6.92], [-7.7, -6.533, -5.394], [-6.156, -1.088, -5.415], [-4.611, -6.534, -5.393], [-3.078, -1.073, -5.375], [-4.605, -2.17, -5.379], [-6.156, -5.443, -5.385], [-1.551, -2.17, -5.38], [-3.077, -5.45, -5.39], [-6.157, -4.354, -3.848], [-7.696, -7.619, -3.848], [-3.079, -4.354, -3.848], [-4.618, -7.619, -3.848], [-3.079, 0.0, -3.848], [-4.618, -3.265, -3.848], [0.0, 0.0, -3.848], [-1.539, -3.265, -3.848], [-4.618, -2.177, -2.309], [-6.157, -5.442, -2.309], [-1.539, -2.177, -2.309], [-3.079, -5.442, -2.309], [-4.618, -6.531, -2.309], [-3.079, -1.088, -2.309], [-7.696, -6.531, -2.309], [-6.157, -1.088, -2.309], [-3.079, 0.0, -0.77], [-4.618, -3.265, -0.77], [0.0, 0.0, -0.77], [-1.539, -3.265, -0.77], [-3.079, -4.354, -0.77], [-4.618, -7.619, -0.77], [-6.157, -4.354, -0.77], [-7.696, -7.619, -0.77], [-4.618, -6.531, 0.77], [-3.079, -1.088, 0.77], [-7.696, -6.531, 0.77], [-6.157, -1.088, 0.77], [-1.539, -2.177, 0.77], [-3.079, -5.442, 0.77], [-4.618, -2.177, 0.77], [-6.157, -5.442, 0.77], [-3.079, -4.354, 2.309], [-4.618, -7.619, 2.309], [-6.157, -4.354, 2.309], [-7.696, -7.619, 2.309], [0.0, 0.0, 2.309], [-1.539, -3.265, 2.309], [-3.079, 0.0, 2.309], [-4.618, -3.265, 2.309], [-1.539, -2.177, 3.848], [-3.079, -5.442, 3.848], [-4.618, -2.177, 3.848], [-6.157, -5.442, 3.848], [-7.696, -6.531, 3.848], [-6.157, -1.088, 3.848], [-4.618, -6.531, 3.848], [-3.079, -1.088, 3.848], [0.013, 0.008, 5.38], [-1.54, -3.266, 5.386], [-3.09, 0.007, 5.38], [-4.619, -3.271, 5.39], [-6.152, -4.355, 5.394], [-7.695, -7.603, 5.377], [-3.086, -4.356, 5.394], [-4.618, -7.618, 5.416], [-7.699, -6.51, 6.922], [-3.104, -1.1, 6.9], [-6.127, -1.097, 6.9], [-1.535, -2.136, 6.915], [-3.082, -5.449, 6.946], [-6.155, -5.448, 6.959], [-4.615, -2.218, 6.959], [-4.619, -6.55, 6.994], [-6.253, -8.675, 8.385], [-3.011, -4.27, 8.437], [-9.158, -8.672, 8.386], [-6.193, -4.231, 8.412], [-7.705, -7.552, 8.431], [-1.526, -3.149, 8.43], [-4.601, -3.302, 8.502], [-4.63, -7.776, 8.524], [-7.804, -6.482, 10.412], [-1.548, -0.915, 10.377], [-4.73, -6.66, 10.555], [-4.543, -3.832, 10.648], [-4.632, -0.891, 10.763], [-1.488, -3.714, 11.074], [-3.111, -7.979, 12.722], [-3.084, -2.208, 12.987], [-6.068, -5.152, 13.158], [-6.161, -8.031, 13.42], [-6.156, -2.197, 13.482], [-3.008, -5.143, 13.618], [-7.662, -6.611, 15.872], [-4.619, -3.698, 15.896], [-1.561, -0.792, 15.806], [-4.58, -6.611, 15.918], [-1.525, -3.698, 15.924], [-4.645, -0.791, 15.836], [-6.148, -5.147, 18.218], [-3.088, -2.216, 18.225], [-3.051, -8.068, 18.238], [-6.144, -8.044, 18.801], [-3.068, -5.142, 18.786], [-6.158, -2.245, 18.816], [-4.605, -6.595, 20.822], [-1.537, -3.693, 20.836], [-4.61, -0.794, 20.825], [-7.691, -6.598, 21.389], [-4.609, -3.697, 21.393], [-1.534, -0.789, 21.408], [-3.067, -2.241, 23.751], [-3.085, -8.045, 23.747], [-6.15, -5.14, 23.745], [-6.16, -8.047, 23.726], [-3.071, -5.143, 23.73], [-6.14, -2.238, 23.724], [-4.616, -0.786, 26.096], [-4.612, -6.6, 26.092], [-1.534, -3.7, 26.101], [-1.532, -0.794, 26.658], [-7.693, -6.597, 26.666], [-4.615, -3.694, 26.666], [-6.147, -8.057, 28.676], [-3.08, -5.143, 28.684], [-6.159, -2.245, 28.695], [-3.074, -2.246, 29.264], [-3.06, -8.028, 29.251], [-6.168, -5.171, 29.236], [-4.592, -0.793, 31.594], [-4.584, -6.597, 31.649], [-1.578, -3.715, 31.603], [-1.53, -0.79, 31.589], [-7.655, -6.596, 31.685], [-4.659, -3.713, 31.605]]}}], "notes_on_the_results": {"notes": ["the search could add or remove atoms at the chemical potentials given, as if from a reservoir, and the interface energy includes what that gained; had the two crystals been their only source, with pure elements left over, the same cells would give 2.34 J/m², or less if those elements reacted in turn"]}, "run_times": ["structure search with the learned potential PET-MAD (162 atoms): 700 s on 16 vCPUs (AMD EPYC).", "r²SCAN relaxation in our DFT code (162 atoms): 257 s on 16 vCPUs (Intel Xeon).", "r²SCAN single point in our DFT code (162 atoms): 894 s on 16 vCPUs (AMD EPYC)."]}